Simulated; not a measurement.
{"formula": "La2PdPt3Zn4", "space_group": "P-4m2", "property": "orbital make-up of the electronic states", "method": {"name": "r²SCAN, with Löwdin's projections of the states", "program": "our DFT code", "known_error": "In our tests on 61 crystals, our DFT code and VASP agreed within 0.05 eV on a centre and 1 point on a share nine times in ten, but another choice of orbitals often changes a share by 10 to 60% of itself, and typically moves a centre by 0.1 eV, or by 0.3 for an early metal's d and 0.7 for a metal's p."}, "notes": ["Our DFT code projects the states on free atoms' orbitals, made orthogonal by Löwdin's method, and our own script averages over energy, so counts and shares are approximate.", "A shell's centre is the mean energy of the middle 80% of its filled states, over all its element's atoms, and its marks are the means around their 10% and 90% points. Its count includes its share of the bonds, so a formally empty shell has one too.", "In our tests against measurement (in arXiv:1505.05245 and arXiv:2007.11150), r²SCAN put the d states of Zn and Cd 1.6 to 3.2 eV too high.", "Energies are from the Fermi level, and states are counted down to −12 eV, or −17 for La 5d and Zn 3d. A shell may have gaps between its marks, so its centre is a mean and needn't be a level. Weight in a distant band can pull a mark far out, and the centre too.", "Densities of states are of both spins, and are converged to about 5%, except beside narrow peaks and in dips. Those at the Fermi level are averaged over about 0.1 eV, so beside a steep edge they take in its tail.", "The d shell of La is wide enough to take in part of the neighbours' states, so its weight in the filled states and at the Fermi level can be too high.", "The f shell of La is empty in the free atom, so its count is mixed in from other states, and its weight in the filled states and at the Fermi level depends much on the projection.", "These states are calculated without spin–orbit coupling, which would split Pt 5d."], "caution": "Some of these results are doubtful; see the notes after them.", "structure": {"cell": {"a": 4.236, "c": 10.705}, "sites": [["La", "2g", 0, 0.5, 0.2475], ["Pd", "1a", 0, 0, 0], ["Pt", "1b", 0.5, 0.5, 0], ["Pt", "2g", 0, 0.5, 0.6375], ["Zn", "1c", 0.5, 0.5, 0.5], ["Zn", "1d", 0, 0, 0.5], ["Zn", "2g", 0, 0.5, 0.8723]], "relaxed_in": "r²SCAN", "starting_structure": "a calculated one from the Alexandria database"}, "values": {"filled_shells": {"La 5d": {"electrons_per_atom": 2.2, "centre_eV": -2.9, "lower_mark_eV": -6.3, "upper_mark_eV": -0.3}, "La 4f": {"electrons_per_atom": 0.2, "centre_eV": -2.24, "lower_mark_eV": -4.9, "upper_mark_eV": -0.2}, "Pd 4d": {"electrons_per_atom": 9.4, "centre_eV": -3.23, "lower_mark_eV": -5.1, "upper_mark_eV": -2.1}, "Pt 5d": {"electrons_per_atom": 9.2, "centre_eV": -3.37, "lower_mark_eV": -5.2, "upper_mark_eV": -2.2}, "Zn 3d": {"electrons_per_atom": 10.0, "centre_eV": -7.39, "lower_mark_eV": -7.6, "upper_mark_eV": -6.8}}, "states_at_the_fermi_level_per_eV_per_atom": 0.42, "mean_states_per_eV_per_atom_in_ranges_from_the_fermi_level": {"−1.5 to 0 eV": 0.34, "−0.3 to 0 eV": 0.43, "0 to 0.3 eV": 0.5, "0 to 1.5 eV": 0.65}, "shares_at_the_fermi_level_percent": {"La 5d": 36, "Pt 5d": 13, "La 4f": 5, "Pd 4d": 3, "Zn 3d": 1, "the rest": 42}, "states_at_the_fermi_level_per_eV_per_atom_of_its_element": {"La 5d": 0.76, "La 4f": 0.097, "Pd 4d": 0.14, "Pt 5d": 0.18, "Zn 3d": 0.009}}, "ground_state": {"method": "r²SCAN", "program": "our DFT code", "energy_above_hull_meV_per_atom": 26, "magnetic_order": "none"}, "notes_on_the_results": {"notes": ["Within 1.5 eV of the Fermi level the density of states, per eV and atom and averaged over about 0.1 eV, is highest (0.78) at +0.55 eV. Within 1.5 eV of the Fermi level it is lowest (0.19) at −0.80 eV.", "The rest of the states lies in shells that aren't named, such as most elements' outer s, or in no orbital, as between the atoms. At the Fermi level it is so large that the named shells are a poor description. Most metals' empty p shells aren't projected on, so their neighbours' counts and shares take in part of that weight."]}, "run_times": {"this_property": ["Our DFT code, r²SCAN single point with density of states (10 atoms, 324 k-points, 1,536-point k-mesh for the density of states): 42 s on 16 vCPUs (AMD EPYC)."]}}